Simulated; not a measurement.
{"formula": "Mg6GaO8", "space_group": "Fm-3m", "property": "pair of antisites", "of": {"defect": "Ga and Mg on each other's sites", "charge": 0}, "method": {"name": "r²SCAN supercell, relaxed in a fixed cell", "program": "dft", "known_error": "It wasn't checked against measurement; in our tests larger cells changed it by up to 0.52 eV, and may change it by more where the two atoms aren't neighbours or leave their sites."}, "notes": ["Two nearby atoms of unlike elements, from among Ga and Mg, were exchanged in a ferromagnetic supercell of 90 atoms that repeats every 10.3 Å, and all atoms were relaxed in the fixed cell.", "The remaining notes are on the crystal's structure and ground state.", "r²SCAN can give a metal moments that are too large, or that the real one lacks, and can choose the wrong order."], "caution": "The crystal's structure or ground state is in some doubt; see the notes after the results.", "structure": {"cell": {"a": 8.4}, "sites": [["Mg", "24d", 0, 0.25, 0.25], ["Ga", "4a", 0, 0, 0], ["O", "8c", 0.25, 0.25, 0.25], ["O", "24e", 0.2342, 0, 0]], "relaxed_in": "r²SCAN", "starting_structure": "a calculated one from the Alexandria database"}, "values": {"energy_to_exchange_two_nearby_atoms_eV": 0.99}, "ground_state": {"method": "r²SCAN", "program": "dft", "energy_above_hull_meV_per_atom": 106, "magnetic_order": "ferromagnetic", "kind_of_order_is_decided_in_this_method": false}, "notes_on_the_results": {"notes": ["The pair is Ga–Mg (2.97 Å), whose exchange takes 0.99 eV.", "The mean distance to the atoms that were nearest to each site goes from 1.97 to 2.03 Å with Mg on Ga's site (6 O) and from 2.10 to 2.03 Å with Ga on Mg's site (6 O).", "A learned potential (PET-OMat) gave DFT its first guess, and found no other low minimum by pushing the atoms around this pair, leaving aside any in which it goes back.", "The remaining notes are on the crystal's structure and ground state.", "The ground state's Fermi level lies about 0.3 eV below a gap of about 5.1 eV, with 1 hole between them for every 15 atoms. The crystal's carriers and moments are those of holes in its anions' p bands. A functional without exact exchange spreads such holes too far, and so can a hybrid on the same symmetric structure. A real crystal would probably trap them, on single anions or in bonds between two, and not be a magnetic metal."]}, "run_times": {"this_property": ["The learned potential PET-OMat, relaxations of a supercell with an antisite pair (90 atoms, 1 defect position): 17 s on 16 vCPUs (AMD EPYC).", "r²SCAN relaxation in a fixed cell, 2 runs (90 atoms, 3×3×3 k-mesh, spin-polarised, 4 steps): 97 s to 1.7 min each on 16 vCPUs (AMD EPYC).", "r²SCAN single point, 2 runs (spin-polarised): 33 s (15 atoms, 1,152 k-points) and 6.0 min (90 atoms, 192 k-points) on 16 vCPUs (AMD EPYC).", "r²SCAN single point (15 atoms, 162 k-points, spin-polarised): 40 s on 4 vCPUs (Intel Xeon).", "Together these used 2.8 vCPU-hours.", "Its runs, timed or not, include those on the perfect crystal."]}}